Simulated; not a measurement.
{"formula": "KCN", "space_group": "Pmmn", "property": "the elastic constants, and the bulk, shear and Young's moduli, in a hybrid", "method": {"name": "small strains in a hybrid, starting from the crystal as relaxed in PBE0", "program": "dft", "run_in": "PBE0", "as_run": ["The DFT code strained the relaxed crystal in PBE0. Its stresses are corrected for a coarse k-mesh by runs of r²SCAN."], "by_quantity": ["bulk modulus: PBE0, Hill's mean", "elastic constant C₁₁, elastic constant C₁₂, elastic constant C₁₃, elastic constant C₃₃, elastic constant C₄₄, elastic constant C₆₆: PBE0; in the model cell's axes, which needn't be the real crystal's"], "in_general": "The crystal is strained slightly along each independent direction, in the hybrid that relaxed it and its own magnetic order. Each cell's atoms are relaxed on a coarse k-mesh, and r²SCAN's change of stress on a fine one corrects for that, except in a magnetic or correlated insulator, or where a strain nearly closes r²SCAN's gap. The moduli are Hill's means at 0 K. The DFT code relaxes the crystal and each strained cell's atoms, and gives the stresses. Our own scripts combine them and fit the constants.", "caveats": ["At room temperature it is cubic, with its CN ions oriented at random. This is the ordered orthorhombic form that it takes when cold."]}, "notes": ["The DFT code strained the relaxed crystal in PBE0. Its stresses are corrected for a coarse k-mesh by runs of r²SCAN."], "caution": "Some of these results are doubtful; see the notes after them.", "structure": {"origin_choice": 2, "cell": {"a": 4.233, "b": 6.177, "c": 5.306}, "sites": [["K", "2a", 0.25, 0.25, 0.2243], ["C", "2b", 0.25, 0.75, 0.3594], ["N", "2b", 0.25, 0.75, 0.1397]], "relaxed_in": "PBE0", "starting_structure": "a calculated one from the Materials Cloud three-dimensional crystals database, as copied in the data set Massive Atomic Diversity"}, "values": {"bulk_modulus_in_GPa": 16, "shear_modulus_in_GPa": 6, "Young's_modulus_in_GPa": 16}, "notes_on_the_results": {"notes": ["Elastic constants in GPa (atoms relaxed under strains of about 1%, x along a and y in the plane of a and b): C₁₁ = 26.2, C₁₂ = 4.4, C₁₃ = 17.0, C₂₂ = 29.0, C₂₃ = 5.9, C₃₃ = 37.4, C₄₄ = 2.2, C₅₅ = 5.9, C₆₆ = 4.9.", "A polycrystal, by Hill's mean: bulk modulus 15.9 GPa, shear modulus 5.9 GPa, Young's modulus 15.7 GPa, Poisson's ratio 0.34. The crystal is so anisotropic that the mean is only a rough guide, since Reuss's and Voigt's bounds put the shear modulus between 4.8 and 6.9 GPa.", "Held at the hybrid's lattice and not its own, and with its atoms relaxed, r²SCAN gives a bulk modulus of 15.6 GPa and a shear modulus of 5.7 GPa."]}, "run_times": {"this_calculation": ["r²SCAN relaxation in a fixed cell for the elastic constants, 7 runs (6 atoms, 120 k-points): from 13 s (5 steps) to 23 s (6 steps) on 4 vCPUs (Intel Xeon), summing to 2.2 min.", "PBE0 relaxation in a fixed cell for the elastic constants, 6 runs (6 atoms, 36 k-points): from 6 s (2 steps) to 12 s (4 steps) on 16 vCPUs, summing to 53 s.", "r²SCAN single point for the elastic constants, 12 runs (6 atoms): from 4 s (36 k-points) to 8 s (120 k-points) on 4 vCPUs (Intel Xeon), summing to 73 s.", "Together these used 28 vCPU-minutes."]}}